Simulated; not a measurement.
{"step": "Al(iPr-amd)I* → AlI* + iPr-amd*", "abbreviations": {"iPr-amd": "N,N'-diisopropylacetamidinate, C8H17N2"}, "face": "NiAl(100)", "about": "Part of a network of reactions for the thermal atomic layer deposition of NiAl on itself. The slab was cut from the crystal at rev-vdW-DF2's lattice (a = 2.881 Å), and is 8.6 Å thick, with its lowest 57% of atoms held and Al outermost. In rev-vdW-DF2 its surface energy is 26% above that of the lowest face that was tried, (110), at chemical potentials midway between those of the film's equilibria with its two neighbouring solids. In rev-vdW-DF2's tests of this slab with Cl, CO and an adatom, a finer k-mesh than the energies' moved an energy of adsorption by up to 0.02 eV (1.4%), a wider cell (where the site was the same) by 0.007 eV (0.4%), and more held layers by 0.03 eV (1.9%), where the percentages are of those energies' mean size.", "method": "Plane-wave PAW DFT in our DFT code. rev-vdW-DF2 made the structures and vibrations, from starts that learned potentials proposed, and r²SCAN+rVV10, optB88-vdW and RPBE are single points on those structures. optB88-vdW is close kin to rev-vdW-DF2, so their agreement shows little, and RPBE has no dispersion, so it binds large fragments too weakly. A star marks what is adsorbed. Each fragment is alone in its cell on a clean face, where a film that grows is crowded and rough. Energies are electronic, with no zero-point energy unless they say so. The slab is Al72Ni54, with its lowest 72 atoms held, in a cell of 1.49 nm² by 27.5 Å, with a dipole correction. Its k-mesh is 2×2 shifted for structures and 3×3 shifted for energies, which are extrapolated from a Gaussian smearing of 0.2 eV. Each energy had a search for lower electronic states. rev-vdW-DF2's also tested for a magnet, and the other methods have spin only where it found one. Wavenumbers are with the slab held still, so by the reduced mass the stretch of a bond to one of its atoms is too low, by up to about half where that atom is much the lighter. Reactants and products are each at their lowest found, and apart, from runs that aren't among those timed here. Atoms count as bonded within 1.22 times the sum of their covalent radii plus 0.1 Å, and hollows of different stacking aren't told apart.", "search": "The learned potential PET-MAD began 32 scans, and refined the lowest. Another learned potential climbed from 32 copies of the lowest tops. DFT tried 2 of the lowest paths, and a lower one may exist. Moves between sites and conformers are taken to be faster than the step. One calculator jumped between all these structures, which is the likely cause of any warning on its trajectory's energy.", "known_errors": ["Against 15 barriers of small molecules on Ru, Rh, Ir and NiAl, derived from measurements (three are those of functionals that match molecular beams, one of them RPBE), the mean absolute error was 0.41 eV (46% of the mean size) in rev-vdW-DF2, 0.50 (55%) in r²SCAN+rVV10, 0.35 (39%) in optB88-vdW and 0.16 (18%) in RPBE. On average rev-vdW-DF2 put the 7 from the gas 0.56 eV (77%) too low, the 5 splittings on the surface 0.29 eV (31%) too low and the 3 recombinations 0.28 eV (22%) too high. In rev-vdW-DF2, 29 differences between them of over 0.2 eV (0.87 on average) were 58% off, and 86% had the right sign. So rev-vdW-DF2 missed our pass mark (0.2 eV and 25%, with differences under 50% off and 85% right in sign). RPBE met it. Trends between faces are barely tested. No measured case had a halogen, a precursor or a large ligand, or was on Mo or a silicide.", "In all 26 whole reactions that were checked against tabulated enthalpies (of metal halides, carbonyls and RuO₄), all four methods put the way from the gaseous precursor to the film too far uphill, by a mean 1.6 to 1.9 eV a molecule (47% to 57% of the mean size). Their spread doesn't show this error, and how it's shared among the steps is unknown.", "A random 162 steps were searched again on PET-MAD alone, about three times as hard and from another seed. In rev-vdW-DF2 its top was over 0.1 eV lower (about 14% of a typical barrier) in 24, and that much higher in 11. Only 10 of the lower ones were converged saddles that lead to the products, and those were at most 0.5 eV lower.", "As a test of the program alone, VASP made r²SCAN+rVV10 single points on the same structures for 1099 steps of smaller fragments without spin. Its barriers differed from our DFT code's by a mean 0.004 eV (0.6% of their mean size), and by at most 0.03."], "outcome": "The top is a saddle that was converged on DFT's forces, with a negative curvature along its mode. DFT relaxations from its two sides gave the structures before and after it. Those could stop at 0.05 eV/Å, so either may be a shelf and no true minimum. It's the highest point of a path of several stages, not all of which DFT followed.", "top_above_the_reactants_eV": {"rev-vdW-DF2": 0.93, "r²SCAN+rVV10": 1.1, "optB88-vdW": 0.97, "RPBE": 0.84, "range": "0.26 eV, 27% of their mean size (0.17 eV without RPBE)"}, "reaction_energy_eV": {"rev-vdW-DF2": -0.41, "r²SCAN+rVV10": -0.37, "optB88-vdW": -0.36, "RPBE": -1.16, "range": "0.80 eV, 139% of their mean size (0.05 eV without RPBE)", "signs": "agree"}, "rates": {"about": "By transition-state theory, at kT/h over the highest in free energy of the top and the two sides, with no tunnelling, diffusion or count of equivalent paths. Where two fragments meet, a constant is per site, and is to be multiplied by both coverages. The adsorbate's atoms vibrate harmonically on a rigid slab, with imaginary modes and those under 50 cm⁻¹ raised to that, which understates the entropy of what is loosely bound.", "°C": [200, 300, 400], "forward": {"rev-vdW-DF2_zero_point_change_to_the_top_eV": -0.03, "rev-vdW-DF2_prefactor_over_the_top_at_300_°C_per_s": "8.0e+12", "log10_rate_constant_per_s": {"rev-vdW-DF2": [3.3, 5.0, 6.2], "r²SCAN+rVV10": [1.5, 3.5, 4.9], "optB88-vdW": [2.9, 4.7, 5.9], "RPBE": [4.3, 5.8, 6.9], "range": [2.8, 2.3, 2.0], "range_without_RPBE": [1.8, 1.5, 1.3]}}, "backward": {"rev-vdW-DF2_zero_point_change_to_the_top_eV": -0.07, "rev-vdW-DF2_prefactor_over_the_top_at_300_°C_per_s": "1.8e+11", "log10_rate_constant_per_s": {"rev-vdW-DF2": [-2.2, 0.1, 1.8], "r²SCAN+rVV10": [-3.7, -1.1, 0.8], "optB88-vdW": [-2.1, 0.2, 1.9], "RPBE": [-9.2, -5.7, -3.1], "range": [7.1, 5.9, 5.0], "range_without_RPBE": [1.6, 1.3, 1.1]}}}, "in_rev-vdW-DF2": {"apart": {"Al(iPr-amd)I*": "Al to 3 Al; C to 1 Al; N to 1 Al (×2)", "AlI*": "Al to 4 Al", "iPr-amd*": "N to 1 Al (×2)"}, "along_the_path": {"before": {"eV_against_the_top_on_the_structures_mesh": -0.34, "parting_Al1–N7_Å": 2.05, "bonded": "Al to 4 Al; C to 1 Al; N to 1 Al; N to 2 Al"}, "top": {"eV_against_the_top_on_the_structures_mesh": 0.0, "parting_Al1–N7_Å": 3.06, "bonded": "Al to 2 Al; C to 1 Al; N to 1 Al; N to 2 Al"}, "after": {"eV_against_the_top_on_the_structures_mesh": -1.17, "parting_Al1–N7_Å": 5.18, "bonded": "Al to 4 Al; C to 1 Al; N to 1 Al; N to 2 Al"}}, "at_the_top": {"bonds_to_the_slab_Å": {"Al1–Al(s)": [2.56, 2.57], "C6–Al(s)": [2.15], "N7–Al(s)": [1.94], "N18–Al(s)": [1.98, 2.1]}, "own_bonds_Å": {"C2–C6": 1.53, "C6–N7": 1.5, "N7–C8": 1.49, "C8–C10": 1.54, "C8–C14": 1.53, "C6–N18": 1.53, "N18–C19": 1.52, "C19–C21": 1.53, "C19–C25": 1.53, "Al1–I29": 2.56}, "bader_charge_e": -2.69, "bader_charges_e": {"Al1": 0.33, "C2": 0.01, "C6": -0.03, "N7": -1.3, "C8": 0.33, "C10": 0.01, "C14": 0.0, "N18": -1.44, "C19": 0.3, "C21": -0.01, "C25": 0.01, "I29": -0.72}, "work_function_eV": {"clean": 4.24, "with_it": 4.13}, "largest_move_of_a_slab_atom_Å": 0.21, "wavenumbers_cm-1": "66i 21 26 77 88 92 96 109 124 129 146 174 187 201 210 221 232 261 268 277 304 328 367 388 406 407 428 464 494 571 579 655 725 767 823 839 890 895 903 919 923 944 1008 1037 1071 1088 1090 1106 1109 1146 1152 1281 1287 1306 1338 1339 1343 1359 1362 1366 1394 1404 1415 1418 1427 1430 1439 1440 1457 1473 2787 2868 2875 2897 2906 2941 2954 2955 2961 2962 2980 2990 3001 3005 3015 3029 3082", "structure_Å": "Al1 0.00 0.00 2.08; C2 4.18 -3.27 2.77; H3 3.74 -3.50 3.75; H4 5.06 -2.63 2.94; H5 4.56 -4.22 2.35; C6 3.24 -2.62 1.74; N7 2.81 -1.20 1.95; C8 3.55 -0.45 3.00; H9 4.65 -0.58 2.81; C10 3.25 -0.89 4.44; H11 3.72 -0.19 5.14; H12 3.62 -1.89 4.69; H13 2.17 -0.86 4.62; C14 3.28 1.05 2.95; H15 3.97 1.57 3.63; H16 2.25 1.29 3.25; H17 3.43 1.48 1.94; N18 2.00 -3.49 1.51; C19 1.38 -3.92 2.83; H20 1.75 -3.20 3.57; C21 -0.14 -3.82 2.89; H22 -0.48 -3.93 3.94; H23 -0.52 -2.85 2.53; H24 -0.63 -4.63 2.32; C25 1.80 -5.34 3.25; H26 1.29 -6.09 2.61; H27 2.88 -5.51 3.17; H28 1.49 -5.54 4.28; I29 -0.64 0.14 4.55; Al(s) 0.64 1.43 0.06; Al(s) -1.44 -0.77 0.09; Al(s) 4.50 -2.67 0.01; Al(s) 2.60 -0.58 0.12; Al(s) 0.71 -2.71 0.05; Al(s) 2.54 -4.68 0.02"}}, "notes": ["Whatever has over nine atoms other than H is in a wider cell than the rest. Each energy is taken against its own cell's clean slab."], "run_times": ["a search for a fragment's poses with the learned potential PET-MAD (155 atoms): 2,503 s on 16 vCPUs (Intel Xeon).", "a search for a step's saddles with the learned potential PET-MAD (155 atoms): 3,798 s on 16 vCPUs (AMD EPYC).", "rev-vdW-DF2 search for a saddle and its ends in our DFT code, with the learned potential PET-MAD choosing the steps, 2 runs (155 atoms): 1,593 to 2,253 s each on 16 vCPUs (AMD EPYC).", "rev-vdW-DF2 relaxation of a slab in our DFT code (126 atoms): 69 s on 16 vCPUs (Intel Xeon).", "rev-vdW-DF2 single point on a slab in our DFT code, with a search for lower electronic states, 3 runs (126 to 155 atoms): 41 to 1,984 s each on 16 vCPUs (AMD EPYC, Intel Xeon).", "r²SCAN+rVV10 single point on a slab in our DFT code, with a search for lower electronic states, 2 runs (126 to 155 atoms): 309 to 311 s each on 16 vCPUs (AMD EPYC, Intel Xeon).", "optB88-vdW single point on a slab in our DFT code, with a search for lower electronic states, 2 runs (126 to 155 atoms): 127 to 259 s each on 16 vCPUs (AMD EPYC, Intel Xeon).", "RPBE single point on a slab in our DFT code, with a search for lower electronic states, 2 runs (126 to 155 atoms): 83 to 196 s each on 16 vCPUs (AMD EPYC, Intel Xeon).", "searches for saddles and their ends with a learned potential, and not DFT (155 atoms): 31 s on one shared H100.", "rev-vdW-DF2 force constants of an adsorbate by finite differences in our DFT code, 5 runs (155 atoms): 1,137 to 5,988 s each on 16 vCPUs (AMD EPYC, Intel Xeon)."]}